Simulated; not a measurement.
{"formula": "Y7Pd2Pt2", "space_group": "Imm2", "property": "relaxed structure and formation energy", "method": {"name": "r²SCAN", "program": "dft", "known_error": "On alloys and other crystals with few anions or none in our tests, it missed measured formation enthalpies by 0.05 eV per atom and volumes by 1.5% on average. Its competing phases and elements may have used any of our builds. Put on one zero, their energies agreed within 0.13 meV per atom in nine of ten, but about one magnetic run in fifty ended in another state."}, "notes": ["A learned potential took the relaxation's first steps, and DFT finished it. No distortion of lower symmetry was looked for, except any that an order of spins or orbitals brings, so the crystal may be unstable against one.", "The values with spin–orbit coupling rest on a further run, with no atom moved and the spins started along c. All the others leave it out.", "The hull is built from a list of measured and predicted phases of these elements, in the same method. Most of those were relaxed by a learned potential and then loosely by DFT, which in a few left the potential's cell as it was.", "In our tests the cohesive energies of 22 transition metals missed by 0.4 eV per atom on average, and a compound carries its elements' errors in proportion.", "The states at the Fermi level are averaged over about 0.1 eV.", "A label such as Y1 counts that element's sites, in the structure's order.", "The formation energy is relative to hcp Y (ferromagnetic in r²SCAN, unlike the real metal; the moments lower that metal by about 40 meV per Y atom), fcc Pd (ferromagnetic in r²SCAN, unlike the real metal; the moments lower that metal by about 10 meV per Pd atom) and fcc Pt.", "Our list of phases has no other structure of this formula, so none was compared."], "caution": "Some of these results are doubtful; see the notes after them.", "structure": {"cell": {"a": 3.814, "b": 15.47, "c": 9.553}, "sites": [["Y", "2a", 0, 0, 0], ["Y", "4d", 0, 0.1149, 0.3807], ["Y", "4d", 0, 0.3056, 0.5884], ["Y", "4d", 0, 0.3772, 0.2307], ["Pd", "2a", 0, 0, 0.6247], ["Pd", "2b", 0, 0.5, 0.7219], ["Pt", "4d", 0, 0.2402, 0.8801]], "relaxed_in": "r²SCAN", "before_relaxation": {"source": "a calculated one from the Alexandria database", "space_group": "Imm2", "cell": {"a": 3.84, "b": 15.439, "c": 9.584}, "sites": [["Y", "2a", 0, 0, 0], ["Y", "4d", 0, 0.115, 0.3841], ["Y", "4d", 0, 0.307, 0.593], ["Y", "4d", 0, 0.3767, 0.2346], ["Pd", "2a", 0, 0, 0.6275], ["Pd", "2b", 0, 0.5, 0.7221], ["Pt", "4d", 0, 0.2396, 0.8842]]}}, "values": {"formation_energy_eV_per_atom": -0.834, "energy_above_hull_meV_per_atom": 49, "cohesive_energy_eV_per_atom": 5.23, "band_gap_eV": 0.0, "states_at_fermi_level_per_eV_per_atom": 0.92, "unenhanced_sommerfeld_coefficient_mJ_per_K2_per_mol_of_atoms": 2.16, "density_g_per_cm3": 7.22, "volume_Å3_per_atom": 25.62, "magnetic_order": "antiferromagnetic", "kind_of_order_is_decided_in_this_method": false, "net_moment_μB_per_formula_unit": 0.0, "formation_energy_with_spin_orbit_eV_per_atom": -0.827, "band_gap_with_spin_orbit_eV": 0.0, "states_at_fermi_level_with_spin_orbit_per_eV_per_atom": 0.94, "dimensions_of_bonding": 3, "is_polar": true, "nearest_neighbours_Å": {"Y–Pd": 2.85, "Y–Pt": 2.85}, "neighbours": {"Y1": "3 Pd (2 at 2.85 and 1 at 3.58 Å, the nearest two 84° apart) and 10 Y (4 at 3.66, 4 at 3.72 and 2 at 3.81 Å)", "Y2": "3 Pd (1 at 2.93 and 2 at 3.02 Å), 2 Pt at 2.94 Å and 4 Y (2 at 3.56 and 2 at 3.60 Å)", "Y3": "3 Pt (2 at 2.85 and 1 at 2.96 Å), 1 Pd at 3.27 Å and 8 Y at 3.56 to 3.67 Å", "Y4": "2 Pd at 2.88 Å, 2 Pt at 3.00 Å and 10 Y at 3.59 to 3.85 Å", "Pd1": "7 Y (4 at 2.88, 2 at 2.93 and 1 at 3.58 Å)", "Pd2": "8 Y (2 at 2.85, 4 at 3.02 and 2 at 3.27 Å)", "Pt": "7 Y at 2.85 to 3.00 Å"}, "shortest_distances_of_other_pairs_Å": {"Pd–Pd": 3.81, "Pt–Pt": 3.81}, "lowest_mixture_of_other_formulas": [{"formula": "Y2Pt", "space_group": "Pnma", "share_of_atoms": 0.545, "formation_energy_eV_per_atom": -0.998, "structure_is_from": "the Materials Project"}, {"formula": "YPd", "space_group": "Cmcm", "share_of_atoms": 0.273, "formation_energy_eV_per_atom": -0.921, "structure_is_from": "the Materials Project"}, {"formula": "Y3Pd", "space_group": "Pnma", "share_of_atoms": 0.182, "formation_energy_eV_per_atom": -0.481, "structure_is_from": "the Materials Project"}], "energy_above_that_mixture_meV_per_atom": 49}, "notes_on_the_results": {"notes": ["The magnetic order is undecided, since the lowest states are too close to rank with confidence. DFT often gives a metal weak moments that the real one lacks, so this one's may not be real."]}, "run_times": {"relaxation_and_ground_state": ["The learned potential PET-MAD, first guess at the structure, which DFT may not use (11 atoms): 11 s on 4 vCPUs (Intel Xeon).", "r²SCAN single point, 2 runs (11 atoms): 17 s (160 k-points, light settings) and 34 s (40 k-points, spin-polarised) on 4 vCPUs (AMD EPYC).", "r²SCAN single point, 7 runs (spin-polarised): from 17 s (11 atoms, 160 k-points, light settings) to 2.4 min (22 atoms, 160 k-points) on 16 vCPUs (AMD EPYC), summing to 8.2 min.", "r²SCAN relaxation, 2 runs (spin-polarised): 50 s (11 atoms, 144 k-points, 6 steps) and 1.7 min (22 atoms, 160 k-points, 3 steps) on 16 vCPUs (AMD EPYC).", "r²SCAN single point with band energies (22 atoms, 160 k-points, bands at 108 k-points, spin-polarised): 3.5 min on 16 vCPUs (AMD EPYC).", "r²SCAN single point with density of states (22 atoms, 32 k-points, 256-point k-mesh for the density of states, spin-polarised): 95 s on 16 vCPUs (AMD EPYC).", "r²SCAN+SOC single point with density of states (22 atoms, 32 k-points, 256-point k-mesh for the density of states): 4.0 min on 16 vCPUs (AMD EPYC).", "Together these used 5.4 vCPU-hours."]}}